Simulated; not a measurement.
{"formula": "Rb2Se3", "space_group": "Cmc2_1", "property": "infrared spectrum", "method": {"name": "r²SCAN+rVV10, from the harmonic vibrations at Γ and the Born charges, with the response to a field in r²SCAN", "program": "dft", "known_error": "In our tests of r²SCAN on 200 measured infrared and Raman lines of 41 crystals, half of the frequencies were within 1.6% and nine in ten within 7%, soft ones worst, but no intensity was compared with a measurement."}, "notes": ["By symmetry, the optical modes are 6A2, seen in Raman spectra alone; and 8A1 + 5B1 + 8B2, seen in both Raman and infrared spectra.", "Only a few kinds of bond are examined in naming a mode's motion, so it may also stretch others.", "The lines are at their harmonic, transverse frequencies. Stability away from Γ wasn't calculated. Intensities are areas, averaged over directions and for a mole of the formula as it's written. A relative one has the largest as 100, and is null where symmetry forbids the line. Brackets give the direction of the field that is absorbed. Only the main shares of the kinetic energy are given."], "caution": "The crystal's structure or ground state is in some doubt; see the notes after the results.", "values": {"infrared_active_lines": 21, "strongest_line_cm-1": 236, "its_intensity_km_per_mol": 154, "total_intensity_km_per_mol": 352, "highest_polar_longitudinal_frequency_cm-1": 252, "lines": [{"frequency_cm-1": 41, "symmetry": "A1 (∥ c)", "relative_intensity": 0, "raman_active": true, "kinetic_energy": "Se 58%, Rb 42%", "motion": "shifts Se₃ groups"}, {"frequency_cm-1": 42, "symmetry": "A2", "relative_intensity": null, "raman_active": true, "kinetic_energy": "Se 66%, Rb 34%"}, {"frequency_cm-1": 44, "symmetry": "B1 (∥ a)", "relative_intensity": 0, "raman_active": true, "kinetic_energy": "Se 55%, Rb 45%"}, {"frequency_cm-1": 57, "symmetry": "A2", "relative_intensity": null, "raman_active": true, "kinetic_energy": "Rb 69%, Se 31%"}, {"frequency_cm-1": 57, "symmetry": "B1 (∥ a)", "relative_intensity": 11, "raman_active": true, "kinetic_energy": "Se 65%, Rb 35%"}, {"frequency_cm-1": 63, "symmetry": "B2 (∥ b)", "relative_intensity": 0, "raman_active": true, "kinetic_energy": "Se 62%, Rb 38%", "motion": "shifts Se₃ groups"}, {"frequency_cm-1": 63, "symmetry": "A2", "relative_intensity": null, "raman_active": true, "kinetic_energy": "Se 52%, Rb 48%"}, {"frequency_cm-1": 70, "symmetry": "A1 (∥ c)", "relative_intensity": 7, "raman_active": true, "kinetic_energy": "Rb 83%, Se 17%"}, {"frequency_cm-1": 75, "symmetry": "A1 (∥ c)", "relative_intensity": 0, "raman_active": true, "kinetic_energy": "Rb 97%"}, {"frequency_cm-1": 76, "symmetry": "B2 (∥ b)", "relative_intensity": 3, "raman_active": true, "kinetic_energy": "Rb 79%, Se 21%"}, {"frequency_cm-1": 77, "symmetry": "B2 (∥ b)", "relative_intensity": 3, "raman_active": true, "kinetic_energy": "Rb 88%"}, {"frequency_cm-1": 80, "symmetry": "A2", "relative_intensity": null, "raman_active": true, "kinetic_energy": "Se 82%, Rb 18%", "motion": "turns Se₃ groups"}, {"frequency_cm-1": 84, "symmetry": "A1 (∥ c)", "relative_intensity": 14, "raman_active": true, "kinetic_energy": "Rb 53%, Se 47%"}, {"frequency_cm-1": 88, "symmetry": "B2 (∥ b)", "relative_intensity": 3, "raman_active": true, "kinetic_energy": "Rb 60%, Se 40%"}, {"frequency_cm-1": 90, "symmetry": "B1 (∥ a)", "relative_intensity": 9, "raman_active": true, "kinetic_energy": "Se 60%, Rb 40%"}, {"frequency_cm-1": 97, "symmetry": "A1 (∥ c)", "relative_intensity": 3, "raman_active": true, "kinetic_energy": "Se 85%", "motion": "turns Se₃ groups"}, {"frequency_cm-1": 98, "symmetry": "A2", "relative_intensity": null, "raman_active": true, "kinetic_energy": "Se 70%, Rb 30%", "motion": "turns Se₃ groups"}, {"frequency_cm-1": 106, "symmetry": "B1 (∥ a)", "relative_intensity": 6, "raman_active": true, "kinetic_energy": "Se 62%, Rb 38%"}, {"frequency_cm-1": 111, "symmetry": "B2 (∥ b)", "relative_intensity": 28, "raman_active": true, "kinetic_energy": "Rb 57%, Se 43%"}, {"frequency_cm-1": 116, "symmetry": "A1 (∥ c)", "relative_intensity": 7, "raman_active": true, "kinetic_energy": "Se 57%, Rb 43%"}, {"frequency_cm-1": 122, "symmetry": "B2 (∥ b)", "relative_intensity": 0, "raman_active": true, "kinetic_energy": "Se 91%", "motion": "turns Se₃ groups"}, {"frequency_cm-1": 131, "symmetry": "A1 (∥ c)", "relative_intensity": 4, "raman_active": true, "kinetic_energy": "Se 75%, Rb 25%", "motion": "bends Se₃ groups"}, {"frequency_cm-1": 136, "symmetry": "B2 (∥ b)", "relative_intensity": 5, "raman_active": true, "kinetic_energy": "Se 73%, Rb 27%", "motion": "bends Se₃ groups"}, {"frequency_cm-1": 236, "symmetry": "B1 (∥ a)", "relative_intensity": 100, "raman_active": true, "kinetic_energy": "Se 100%", "motion": "stretches Se–Se antisymmetrically"}, {"frequency_cm-1": 243, "symmetry": "A2", "relative_intensity": null, "raman_active": true, "kinetic_energy": "Se 100%", "motion": "stretches Se–Se antisymmetrically"}, {"frequency_cm-1": 246, "symmetry": "A1 (∥ c)", "relative_intensity": 20, "raman_active": true, "kinetic_energy": "Se 100%", "motion": "stretches Se–Se symmetrically"}, {"frequency_cm-1": 251, "symmetry": "B2 (∥ b)", "relative_intensity": 5, "raman_active": true, "kinetic_energy": "Se 100%", "motion": "stretches Se–Se symmetrically"}]}, "structure": {"cell": {"a": 7.766, "b": 10.853, "c": 7.838}, "sites": [["Rb", "4a", 0, 0.0802, 0], ["Rb", "4a", 0, 0.402, 0.2209], ["Se", "4a", 0, 0.2893, 0.6699], ["Se", "8b", 0.2411, 0.3377, 0.8473]], "relaxed_in": "r²SCAN+rVV10", "starting_structure": "a measured one from the Crystallography Open Database"}, "ground_state": {"method": "r²SCAN+rVV10", "program": "dft", "energy_above_hull_meV_per_atom": 0, "magnetic_order": "none"}, "notes_on_the_results": {"notes": ["The Born charges, as means over directions and each element's atoms, are 1.16 for Rb and −0.77 for Se. A line's dipole needn't follow from the mean Born charges, since their principal values run from −2.47 to 1.93 for Se.", "The remaining notes are on the crystal's structure and ground state.", "At its size, the gap in r²SCAN+rVV10 is typically 20 to 40% too narrow, by our tests, and can be under half the real one."]}, "run_times": {"this_property": ["r²SCAN+rVV10 finite-difference Γ-point phonons with their ground state (10 atoms, 72 k-points): 89 s on 16 vCPUs (AMD EPYC).", "r²SCAN DFPT permittivity and Born charges with their ground state (10 atoms, 72 k-points, further k-points of its own for the field's response): 48 s on 16 vCPUs (AMD EPYC).", "Together these used 37 vCPU-minutes."]}}